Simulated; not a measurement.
{"formula": "Fe4Pd15Pt", "space_group": "P4/mmm", "property": "magnetocrystalline anisotropy and orbital moments", "method": {"name": "r²SCAN with spin–orbit coupling, in the projected form, by second variation, summed by tetrahedra", "program": "dft", "known_error": "On 20 ferromagnetic metals in our tests, given their measured structures and orders, it had the measured easy direction for 16 and the anisotropy constant within a factor of two for 10, but another order can reverse its sign. r²SCAN has no unique form for spins that can tilt. On 60 random magnets with small cells, in the DFT code but with smearing, older PAW data and coarser k-meshes, the spin–orbit part in its multicollinear form, which we trust less, differed from the projected form's by a median of 21%, and had the other sign for 6. In the projected form, second variation came within 10% of self-consistent runs for 56 of the 58 of those that had both."}, "notes": ["With so heavy an element, second variation can be a third off a self-consistent result.", "The anisotropy is for 0 K, and includes the dipolar energy. We haven't tested the orbital moments against measurements.", "An element's sites are numbered as they come in the structure.", "The remaining notes are on the crystal's structure and ground state.", "r²SCAN puts the magnetic metals Cr, Fe and Co too low in energy beside many of their compounds, so one that has been made can seem unstable, most of all where that element is among its competing phases.", "r²SCAN can give a metal moments that are too large, or that the real one lacks, and can choose the wrong order."], "values": {"anisotropy_constant_MJ_per_m3": -0.28, "anisotropy_energy_meV_per_magnetic_atom": -0.13, "easy_plane_at_right_angles_to": "c", "direction_is_clear_of_the_k_point_error": true, "field_that_turns_it_out_of_the_plane_T": 0.92, "spin_magnetisation_T": 0.76, "orbital_moments_μB": {"spins along c": {"Fe1": 0.051, "Fe2": 0.066, "Pd1": 0.005, "Pd2": 0.035, "Pd3": 0.034, "Pd4": 0.037, "Pd5": 0.033, "Pd6": 0.035, "Pt": 0.093}, "spins along [110]": {"Fe1": 0.057, "Fe2": 0.064, "Pd1": 0.012, "Pd2": 0.036, "Pd3": 0.034, "Pd4": 0.035, "Pd5": 0.028, "Pd6": 0.036, "Pt": 0.106}}}, "structure": {"cell": {"a": 3.874, "c": 19.334}, "sites": [["Fe", "2g", 0, 0, 0.2], ["Fe", "2g", 0, 0, 0.4004], ["Pd", "1c", 0.5, 0.5, 0], ["Pd", "2e", 0, 0.5, 0.5], ["Pd", "2h", 0.5, 0.5, 0.2029], ["Pd", "2h", 0.5, 0.5, 0.4007], ["Pd", "4i", 0, 0.5, 0.1048], ["Pd", "4i", 0, 0.5, 0.3017], ["Pt", "1a", 0, 0, 0]], "relaxed_in": "r²SCAN", "starting_structure": "a calculated one from the Alexandria database"}, "ground_state": {"method": "r²SCAN", "program": "dft", "energy_above_hull_meV_per_atom": 21, "magnetic_order": "ferromagnetic"}, "notes_on_the_results": {"notes": ["Spin–orbit coupling is added to the collinear state by second variation. In r²SCAN the spin moments within atomic spheres are Fe1 3.56, Fe2 3.57, Pd1 0.24, Pd2 0.36, Pd3 0.37, Pd4 0.35, Pd5 0.35, Pd6 0.36, Pt 0.20 μB. The magnetic atoms are taken to be those of Fe1 and Fe2.", "The spins lie in the plane at right angles to c. Along c they cost 0.126 meV per magnetic atom more, so K = −0.279 MJ/m³, to within about 0.043 from the k-points and how they are summed.", "In meV per magnetic atom, the energy along [110] less that along c is made of −0.074 from spin–orbit coupling in second variation with smearing, −0.038 from removing the smearing and −0.015 from the dipolar fields between the atoms (without a sample's shape). Half the change in each element's spin–orbit energy is Fe −0.066, Pd −0.106, Pt +0.127. That splits what two elements cause together equally between them, and would add up to the first part if second order were exact. The shares leave out what removing the smearing adds, so they are at best a rough guide to which element causes the anisotropy.", "Orbital moments are means over a site's atoms, projected on orthogonalised (Löwdin) atomic orbitals, in second variation, and positive where parallel to the atom's spin.", "As a magnet it has no easy axis, and so no magnetic hardness.", "The dipolar part is summed over the spin density of the run without spin–orbit coupling. It leaves out each atom's field on itself, taking an atom to be all the points that lie nearest to it.", "In its projected form, r²SCAN sees the spin density only along the direction that is being tested, so a tilt of the spins away from that direction has no exchange field.", "The finest k-mesh has 4,374 points. The directions' energies are summed on it by tetrahedra, which have no smearing but converge more slowly with the k-mesh. The density, the spin and orbital moments and the elements' shares have a Gaussian smearing of 0.1 eV. The PAW data and the cutoff, of 627 eV, are the defaults of the DFT code."]}, "run_times": {"this_property": ["r²SCAN single point (20 atoms, 162 k-points, spin-polarised): 44 s on 8 vCPUs (Intel Xeon).", "NumPy and SciPy, dipolar sum over the spin density: 11 s on 8 vCPUs (Intel Xeon).", "r²SCAN single point with force-theorem magnetic anisotropy, continued from the converged state, 3 runs (20 atoms, 162 k-points, spin-polarised): from 2.3 min to 16 min (4,374-point k-mesh for the non-self-consistent bands) on 8 vCPUs (Intel Xeon), summing to 26 min.", "Together these used 3.5 vCPU-hours."]}}